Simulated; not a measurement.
{"formula": "MgCdZn2Te4", "space_group": "I-42m", "property": "dielectric response", "method": {"name": "r²SCAN perturbation theory for the field, and r²SCAN+rVV10 finite displacements for the vibrations, at 0 K", "program": "dft", "known_error": "In our tests against measurements, in r²SCAN, electronic permittivities of main-group and closed-shell compounds were typically 4% too high (65 crystals), and static ones under 20 were 4% off (85, mostly measured at room temperature)."}, "notes": ["The indices and the reflectance, at normal incidence, hold well below the gap and above the vibrations, and the polarisability is by Clausius and Mossotti's relation. A single permittivity is a mean over directions, and the single index and the reflectance follow from the mean electronic permittivity. The principal indices are listed lowest first, and the birefringence is their spread.", "Tensors have x along a and y in the plane of a and b, and a Born tensor is that of the atom at its site's listed position, with a row for each direction of the field.", "The listed frequencies are harmonic, at Γ and transverse, with each degenerate set given once. Stability away from Γ wasn't calculated.", "The static permittivity is for a cell that keeps its shape, so it leaves out any part from a piezoelectric strain.", "The values leave out spin–orbit coupling.", "The remaining notes are on the crystal's structure and ground state.", "The gap in r²SCAN+rVV10 is typically 20 to 30% too narrow, by our tests.", "With spin–orbit coupling a gap in r²SCAN+rVV10 is usually too narrow, so it needn't be nearer the real one than the gap without."], "values": {"static_permittivity": 9.57, "electronic_permittivity": 6.91, "ionic_permittivity": 2.66, "refractive_index": 2.63, "principal_refractive_indices": [2.625, 2.63, 2.63], "birefringence": 0.005, "reflectance_below_the_gap": 0.201, "electronic_polarisability_Å3_per_formula_unit": 39.2, "static_permittivity_tensor": [[9.61, 0, 0], [0, 9.61, 0], [0, 0, 9.5]], "electronic_permittivity_tensor": [[6.92, 0, 0], [0, 6.92, 0], [0, 0, 6.89]], "born_charges_e": [{"site": "Mg", "mean": 1.91, "tensor": [[1.81, 0, 0], [0, 1.81, 0], [0, 0, 2.12]]}, {"site": "Cd", "mean": 2.13, "tensor": [[1.98, 0, 0], [0, 1.98, 0], [0, 0, 2.42]]}, {"site": "Zn", "mean": 2.07, "tensor": [[2.19, -0.18, 0], [0.18, 2.19, 0], [0, 0, 1.82]]}, {"site": "Te", "mean": -2.04, "tensor": [[-2.04, 0.17, 0.01], [0.17, -2.04, 0.01], [-0.05, -0.05, -2.04]]}], "infrared_active_frequencies_cm-1": [47, 61, 70, 144, 158, 165, 168, 173, 252, 274], "permittivity_that_each_adds": [0.0, 0.08, 0.05, 0.41, 0.2, 0.07, 0.88, 0.41, 0.38, 0.18], "other_optical_frequencies_cm-1": [62, 124, 126, 137, 165], "highest_polar_longitudinal_frequency_cm-1": 286}, "structure": {"cell": {"a": 6.249, "c": 12.684}, "sites": [["Mg", "2a", 0, 0, 0], ["Cd", "2b", 0, 0, 0.5], ["Zn", "4d", 0, 0.5, 0.25], ["Te", "8i", 0.2469, 0.2469, 0.134]], "relaxed_in": "r²SCAN+rVV10", "starting_structure": "a calculated one from the Alexandria database"}, "ground_state": {"method": "r²SCAN+rVV10", "program": "dft", "energy_above_hull_meV_per_atom": 17, "magnetic_order": "none"}, "notes_on_the_results": {"notes": ["Of the 2.66 that the ions add to the mean permittivity, 0.88 comes from the vibration at 168 cm⁻¹ (kinetic energy 60% Zn and 40% Te), 0.41 from that at 173 cm⁻¹ (81% Zn and 19% Te) and 0.41 from that at 144 cm⁻¹ (48% Cd, 38% Te and 14% Zn). The polar vibrations' mean frequency, weighted by what each adds and taken over inverse squares, is 165 cm⁻¹. That leaves out those under 70 cm⁻¹, which together add only 0.08.", "The lowest optical vibration's kinetic energy is 49% Te, 28% Cd and 22% Zn, and the highest one's 88% Mg and 11% Te."]}, "run_times": {"this_property": ["r²SCAN+rVV10 finite-difference Γ-point phonons with their ground state (8 atoms, 75 k-points): 40 s on 16 vCPUs (AMD EPYC).", "r²SCAN DFPT permittivity and Born charges with their ground state (8 atoms, 75 k-points, 6×6×6 k-mesh for the density and further k-points of its own for the field's response): 36 s on 16 vCPUs (AMD EPYC).", "Together these used 20 vCPU-minutes."]}}